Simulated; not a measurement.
{"formula": "La2Mn2O3Se2", "space_group": "I4/mmm", "property": "vacancy", "of": {"defect": "Se vacancy", "charge": 0}, "method": {"name": "r²SCAN supercell, relaxed in a fixed cell", "program": "dft", "known_error": "In 25 pure metals the vacancy's energy was 0.3 eV from the measured one on average and up to 1.1 eV off, and five vacancies other than O's in compounds with a gap were 0.2 to 1.1 eV too low; no alloy or metallic compound was checked, and of magnetic compounds only two oxides, whose O vacancies were 0.3 and 0.9 eV too high."}, "notes": ["It is in an antiferromagnetic supercell of 81 atoms that repeats every 12.3 Å.", "In the compound the chemical potential of Se is at most its element's, and wherever it is lower, the vacancy costs less by as much.", "Only the neutral defect was calculated, though in a crystal with a gap a charged one may cost less.", "The remaining notes are on the crystal's structure and ground state.", "r²SCAN can choose the wrong magnetic order, or give one to a crystal that really has none."], "caution": "Some of these results are doubtful; see the notes after them.", "values": {"formation_energy_with_its_atom_put_in_its_element_eV": 4.13, "the_same_with_no_atom_moved_eV": 4.29, "element_as": "trigonal Se (space group P3_121)", "change_of_net_moment_muB": 0.0}, "structure": {"cell": {"a": 4.11, "c": 19.154}, "sites": [["La", "4e", 0, 0, 0.1867], ["Mn", "4c", 0, 0.5, 0], ["O", "2a", 0, 0, 0], ["O", "4d", 0, 0.5, 0.25], ["Se", "4e", 0, 0, 0.401]], "relaxed_in": "r²SCAN", "starting_structure": "a calculated one from the Materials Project"}, "ground_state": {"method": "r²SCAN", "program": "dft", "energy_above_hull_meV_per_atom": 0, "magnetic_order": "antiferromagnetic"}, "notes_on_the_results": {"notes": ["Relaxing moves the nearest atoms: 4 Mn by 0.18 Å inwards.", "The crystal's gap in r²SCAN is 1.31 eV, and the vacancy leaves 2.0 electrons in it, about 0.6 eV above the valence band.", "A learned potential (PET-OMat) gave DFT its first guess. It finds the crystal itself ready to distort, which may be its own error, so it didn't look for other minima, and one may be lower.", "The remaining notes are on the crystal's structure and ground state.", "Without a U, the gap in r²SCAN of a compound with moments on an open d shell can be several times too narrow."]}, "run_times": {"this_property": ["The learned potential PET-OMat, relaxations of a supercell with a vacancy (80 atoms, 1 defect position): 1.9 min on 16 vCPUs (AMD EPYC).", "r²SCAN relaxation in a fixed cell, 2 runs (9 k-points, spin-polarised): 1.7 min (81 atoms, 5 steps) and 2.0 min (80 atoms, 6 steps) on 16 vCPUs (AMD EPYC).", "r²SCAN single point, 2 runs (9 atoms, spin-polarised): 12 s (81 k-points) and 14 s (144 k-points) on 4 vCPUs (AMD EPYC).", "r²SCAN single point, 2 runs (80 atoms, spin-polarised): 62 s (9 k-points) and 64 s (16 k-points) on 16 vCPUs (AMD EPYC).", "Together these used 2.1 vCPU-hours.", "Its runs, timed or not, include those on the perfect crystal, but not any shared ones behind its element's energy."]}}